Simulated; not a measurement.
{"formula": "PbGe(PO4)2", "space_group": "C2/c", "property": "electronic permittivity and Born charges", "method": {"name": "HSE06 perturbation theory, with the ions held, on the structure from r²SCAN", "program": "dft", "known_error": "In our tests of HSE06 on 19 crystals without moments, the electronic permittivity was typically 2% from the measured one, and at worst 35% too low."}, "notes": ["The indices and the reflectance, at normal incidence, hold well below the gap and above the vibrations, and the polarisability is by Clausius and Mossotti's relation. A single permittivity is a mean over directions, and the single index and the reflectance follow from the mean electronic permittivity. The principal indices are listed lowest first, and the birefringence is their spread.", "Tensors have x along a and y in the plane of a and b, and a Born tensor is that of the atom at its site's listed position, with a row for each direction of the field. An element's sites are numbered in the structure's order.", "The structure's stability wasn't tested in HSE06.", "The values leave out spin–orbit coupling.", "The remaining notes are on the crystal's structure and ground state.", "The gap in r²SCAN is typically 20 to 30% too narrow, by our tests.", "With spin–orbit coupling a gap in r²SCAN is usually too narrow, so it needn't be nearer the real one than the gap without."], "structure": {"cell": {"a": 16.518, "b": 5.065, "c": 7.979, "beta": 115.11}, "sites": [["Pb", "4e", 0, 0.673, 0.25], ["Ge", "4c", 0.25, 0.25, 0], ["P", "8f", 0.1494, 0.2395, 0.2649], ["O", "8f", 0.0554, 0.2852, 0.1173], ["O", "8f", 0.1515, 0.0272, 0.8641], ["O", "8f", 0.1694, 0.4643, 0.4105], ["O", "8f", 0.2234, 0.2309, 0.1996]], "relaxed_in": "r²SCAN", "starting_structure": "a calculated one from the Materials Cloud three-dimensional crystals database, as copied in the data set Massive Atomic Diversity"}, "values": {"electronic_permittivity": 3.11, "refractive_index": 1.76, "principal_refractive_indices": [1.749, 1.759, 1.786], "birefringence": 0.037, "reflectance_below_the_gap": 0.076, "electronic_polarisability_Å3_per_formula_unit": 14.9, "electronic_permittivity_tensor": [[3.16, 0, 0.05], [0, 3.09, 0], [0.05, 0, 3.09]], "born_charges_e": [{"site": "Pb", "mean": 3.26, "tensor": [[3.52, 0, 0.28], [0, 2.96, 0], [0.09, 0, 3.31]]}, {"site": "Ge", "mean": 4.46, "tensor": [[4.46, -0.02, -0.52], [-0.05, 4.37, 0.2], [0.49, -0.29, 4.54]]}, {"site": "P", "mean": 3.77, "tensor": [[3.73, -0.08, 0.26], [-0.24, 4.13, -0.28], [-0.31, -0.24, 3.43]]}, {"site": "O1", "mean": -1.87, "tensor": [[-1.81, 0.5, -0.38], [0.53, -1.57, 0.14], [-0.23, 0.02, -2.25]]}, {"site": "O2", "mean": -2.0, "tensor": [[-1.69, 0.18, -0.27], [0.24, -2.71, -0.8], [-0.3, -0.75, -1.59]]}, {"site": "O3", "mean": -1.95, "tensor": [[-1.65, -0.01, -0.28], [0.02, -2.37, -0.82], [-0.38, -0.83, -1.84]]}, {"site": "O4", "mean": -1.8, "tensor": [[-2.58, 0.02, 0.79], [0.07, -1.14, 0.03], [0.93, 0.05, -1.68]]}]}, "ground_state": {"method": "r²SCAN", "program": "dft", "energy_above_hull_meV_per_atom": 0, "magnetic_order": "none"}, "run_times": {"this_property": ["HSE06 single point (24 atoms, 9 k-points): 10 s on 16 vCPUs (Intel Xeon).", "HSE06 DFPT permittivity and Born charges with their ground state (24 atoms, 9 k-points, further k-points of its own for the field's response): 45 s on 16 vCPUs (AMD EPYC).", "Together these used 15 vCPU-minutes."]}}